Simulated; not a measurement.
{"formula": "Pd5SnSi", "space_group": "P4/mmm", "property": "optical response and colour of a metal", "method": {"name": "r²SCAN", "program": "dft", "known_error": "In our tests on 21 metals, its reflectance near 633 nm missed the measured one by 4 percentage points in the median, but by 19 to 28 in copper, TiN and AuAl₂, and in an earlier test by 38 in VN."}, "notes": ["The spectrum is that of independent particles, without local fields or spin–orbit coupling. The free electrons' damping isn't calculated, but taken as 0.1 eV. The transitions between bands are smeared by 0.1 eV, and their lifetimes, which would smooth peaks and dips, are left out.", "A reflectance is a flat surface's at normal incidence, and the colour is that of its mirror reflection in daylight. They and ε are means over polarisations. The film is free-standing and has that mean ε, and the sunlight is AM1.5G. The sphere is far smaller than the wavelength, and a value for a range is a mean over photon energy.", "The lowest plasmon is taken as the first energy at which ε₁ rises through zero with an ε₂ under 2, or under 5 if that zero is sharp."], "structure": {"cell": {"a": 3.972, "c": 6.944}, "sites": [["Pd", "1a", 0, 0, 0], ["Pd", "4i", 0, 0.5, 0.2958], ["Sn", "1c", 0.5, 0.5, 0], ["Si", "1b", 0, 0, 0.5]], "relaxed_in": "r²SCAN", "starting_structure": "a calculated one from the Materials Project"}, "values": {"unscreened_plasma_energy_of_free_electrons_eV": 3.57, "least_unscreened_plasma_energy_over_polarisations_eV": 3.49, "polarisation_of_plasmon_and_onset": "none, as they are those of the mean ε", "lowest_plasmon_eV": null, "interband_onset_eV": null, "reflectance_percent": {"450 nm": 57, "550 nm": 61, "633 nm": 63, "650 nm": 64}, "permittivity_at_633_nm": {"ε1": -7.7, "ε2": 20}, "interband_ε2": {"0.5 eV": 19, "0.75 eV": 70, "1 eV": 83, "1.25 eV": 45, "1.5 eV": 34, "2 eV": 20, "3 eV": 11, "5 eV": 5.7}, "plasmonic_quality_−ε1/ε2_at_633_nm": 0.38, "colour_CIELAB": {"L*": 82, "a*": -1, "b*": 3, "C*": 4}, "sunlight_absorbed_by_an_opaque_piece_percent": 35, "daylight_through_a_10_nm_film_percent": 22, "width_of_hyperbolic_range_eV": 0.0, "absorption_of_a_small_sphere_in_water_um2_per_um3": {"400 to 700 nm": 17, "700 to 1350 nm": 3.6}, "mean_interband_ε2_from_800_to_2500_nm": 55}, "ground_state": {"method": "r²SCAN", "program": "dft", "energy_above_hull_meV_per_atom": 0, "magnetic_order": "none"}, "notes_on_the_results": {"notes": ["The free electrons' plasma energy is 3.57 eV (3.5 across c and 3.7 along c). The mean ε₁ first rises through zero at 0.42 eV, but with an ε₂ of 31 that is too damped to count as a plasmon. The mean ε has no plasmon up to 24 eV.", "Up to 8 eV, the mean ε₂ of the transitions between bands has a local peak of 95 at 0.9 eV. It is already over 1 at 0.3 eV, the lowest energy that is looked at, so no onset is given.", "At 633 nm, depending on the polarisation, it reflects 61% across c and 66% along c, a contrast of 5 points.", "The absorption of a small sphere of it in water has no strong, clear peak between 0.5 and 5 eV, but rises to 69 μm² per μm³ by 5 eV. The sphere's plasmon needs ε₁ near −3.5 and a small ε₂.", "From 7.29 eV to 7.89 eV, ε₁ is negative for one polarisation and positive for another, and that is the widest of several such stretches. But to count as hyperbolic it has to be larger in size than ε₂ in both, and no such range is 0.05 eV wide. Within that stretch it comes nearest at 7.72 eV, where ε is 0.44 + 3.8i across c and −0.43 + 3.8i along c."]}, "run_times": {"this_property": ["r²SCAN single point with independent-particle optics (7 atoms, 512 k-points, 59 empty bands): 3.7 min on 4 vCPUs (AMD EPYC)."]}}